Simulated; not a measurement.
{"material": "amorphous Zr₀.₈Al₀.₂O₁.₉ on Ge", "family": "amorphous insulators on silicon, germanium and other cubic channels", "design": {"channel": "Ge", "host": "Zr", "guest": "Al", "share": 0.2, "nitrogen": 0}, "what": "one periodic stack of amorphous Zr₀.₈Al₀.₂O₁.₉ and Ge(001), with two interfaces", "formula": "Al8Zr32Ge88O92", "method": "A stack is periodic, with two abrupt interfaces on Ge(001), and has no native oxide, interlayer, hydrogen or fixed charge. The insulator has just enough extra anions to take the electrons of the faces' cut bonds. The insulator was melted and quenched between the faces by the learned potential PET-MAD, with every mass set to 25 u, under restraints that keep the channel whole, its back bonds free of anions, the anions apart and the film unpolarised. Then r²SCAN relaxed it for up to about eight steps at one k-point, with the channel's inner planes held, and lined up the two sides by the potentials at their atoms. The insulator's edges are medians over 6 cells of the glass alone, which PET-MAD quenched and r²SCAN relaxed. They are from PBE0 with 1/ε∞ of exact exchange, in one snapshot of PET-MAD's zero-point and 300 K vibrations. The channel's edges are HSE06's at r²SCAN's lattice, with the valence edge raised as spin–orbit coupling raises r²SCAN's. The code is our DFT code, but for the channel's lattice and spin–orbit shift and the glass's ε∞, which are VASP's.", "check_against_measurements": {"summary": "This method failed its check, against internal photoemission from one group on 12 channels and photoemission from seven groups on silicon. Between channels, a change in the insulator's conduction edge over the channel's valence edge was 0.68 eV off (root mean square), where 0.5 was allowed and predicting no change gives 0.70. A change of insulator was 0.69 eV off for electrons, against 0.64, and 0.87 for holes, against 0.92. Without silica, both were about twice as far off as predicting no change. Against internal photoemission, the conduction edges of insulators other than silica lay 0.5 eV too low on silicon, on average, and 0.5 eV too high on germanium. Barriers for holes were 0.7 eV too high on average, and Al₂O₃'s and HfO₂'s on silicon 0.9 to 2.3 eV too high. Nine of the alloy channels weren't compared, SiGe among them. The channel's gap, which the barrier for electrons subtracts, is unchecked, as are the density, the permittivity and the bonds.", "properties": {}}, "caveats": ["The potential feels no long-range field, and it sets where the ions near the interface end up, and so the interface's dipole. Melting eight pairs again in r²SCAN moved their mean barriers by up to 0.7 eV, and the standard errors leave that out.", "A stack has a gap if r²SCAN gives it over 0.3 eV at its one k-point. The others are averaged in, and the mean is unsound if they are the majority.", "By our own rule, a cell is partly crystallised if its cations' strongest Bragg peak is over half a perfect crystal's. Glassy ones have 0.15 to 0.4 of it, and some lie between.", "The hybrid's gaps of these glasses can miss those of real films by about 2 eV either way. Silica's is 9.9 eV against a measured 8.9 (Afanas'ev and Stesmans, 2000)."], "this_stack": {"electron_barrier_ev": 2.072, "hole_barrier_ev": 3.106, "r2scan_gap_at_one_k_point_ev": 0.883}, "mean_of_all_stacks": {"electron_barrier_ev": 2.214, "hole_barrier_ev": 2.964, "percent_with_a_gap": 90.0}, "partly_crystallised": false, "strongest_bragg_peak_of_the_cations": 0.207, "mean_atom_of_the_channel_faces": {"bonds_to_insulator_anions": 2.312, "bonds_to_insulator_cations": 0.125, "bonds_along_the_face": 0.0, "share_with_under_four_bonds": 0.0}, "largest_force_left_ev_angstrom": 0.119, "quench_ps": 14.1, "structure_from_learned_potential": {"lattice_angstrom": [[11.361, 0.0, 0.0], [0.0, 11.361, 0.0], [0.0, 0.0, 30.137]], "sites_fractional": [["Ge", 0.0206, 0.0255, 0.4711], ["Ge", 0.2234, 0.2351, 0.471], ["Ge", 0.9756, 0.5044, 0.465], ["Ge", 0.2211, 0.7338, 0.4627], ["Ge", 0.527, 0.0263, 0.4795], ["Ge", 0.7654, 0.2593, 0.4742], ["Ge", 0.5162, 0.5139, 0.4711], ["Ge", 0.6967, 0.7378, 0.4911], ["Ge", 0.117, 0.378, 0.4242], ["Ge", 0.3743, 0.1244, 0.4292], ["Ge", 0.1168, 0.8818, 0.4208], ["Ge", 0.3778, 0.6263, 0.4244], ["Ge", 0.6277, 0.3697, 0.4256], ["Ge", 0.8782, 0.1299, 0.425], ["Ge", 0.6241, 0.8745, 0.4314], ["Ge", 0.848, 0.6442, 0.4257], ["Ge", 0.9999, 0.2508, 0.3765], ["Ge", 0.2533, 0.0014, 0.3782], ["Ge", 0.9924, 0.7467, 0.3773], ["Ge", 0.2509, 0.4982, 0.3782], ["Ge", 0.498, 0.2475, 0.3795], ["Ge", 0.7516, 0.9983, 0.3806], ["Ge", 0.5026, 0.7538, 0.379], ["Ge", 0.7489, 0.501, 0.3778], ["Ge", 0.125, 0.125, 0.3299], ["Ge", 0.375, 0.375, 0.3299], ["Ge", 0.125, 0.625, 0.3299], ["Ge", 0.375, 0.875, 0.3299], ["Ge", 0.625, 0.125, 0.3299], ["Ge", 0.875, 0.375, 0.3299], ["Ge", 0.625, 0.625, 0.3299], ["Ge", 0.875, 0.875, 0.3299], ["Ge", 0.0, 0.0, 0.2827], ["Ge", 0.25, 0.25, 0.2827], ["Ge", 0.0, 0.5, 0.2827], ["Ge", 0.25, 0.75, 0.2827], ["Ge", 0.5, 0.0, 0.2827], ["Ge", 0.75, 0.25, 0.2827], ["Ge", 0.5, 0.5, 0.2827], ["Ge", 0.75, 0.75, 0.2827], ["Ge", 0.125, 0.375, 0.2356], ["Ge", 0.375, 0.125, 0.2356], ["Ge", 0.125, 0.875, 0.2356], ["Ge", 0.375, 0.625, 0.2356], ["Ge", 0.625, 0.375, 0.2356], ["Ge", 0.875, 0.125, 0.2356], ["Ge", 0.625, 0.875, 0.2356], ["Ge", 0.875, 0.625, 0.2356], ["Ge", 0.0, 0.25, 0.1885], ["Ge", 0.25, 0.0, 0.1885], ["Ge", 0.0, 0.75, 0.1885], ["Ge", 0.25, 0.5, 0.1885], ["Ge", 0.5, 0.25, 0.1885], ["Ge", 0.75, 0.0, 0.1885], ["Ge", 0.5, 0.75, 0.1885], ["Ge", 0.75, 0.5, 0.1885], ["Ge", 0.125, 0.125, 0.1414], ["Ge", 0.375, 0.375, 0.1414], ["Ge", 0.125, 0.625, 0.1414], ["Ge", 0.375, 0.875, 0.1414], ["Ge", 0.625, 0.125, 0.1414], ["Ge", 0.875, 0.375, 0.1414], ["Ge", 0.625, 0.625, 0.1414], ["Ge", 0.875, 0.875, 0.1414], ["Ge", 0.9937, 0.0037, 0.0933], ["Ge", 0.2511, 0.2451, 0.0945], ["Ge", 0.0028, 0.4975, 0.0916], ["Ge", 0.251, 0.7508, 0.0919], ["Ge", 0.501, 0.9951, 0.0918], ["Ge", 0.7481, 0.2515, 0.0937], ["Ge", 0.4936, 0.5064, 0.0962], ["Ge", 0.7581, 0.7497, 0.0921], ["Ge", 0.1194, 0.3571, 0.0461], ["Ge", 0.3711, 0.1211, 0.0459], ["Ge", 0.1197, 0.8768, 0.048], ["Ge", 0.379, 0.6248, 0.0442], ["Ge", 0.6069, 0.3732, 0.0523], ["Ge", 0.8649, 0.1241, 0.0442], ["Ge", 0.6377, 0.8785, 0.0437], ["Ge", 0.8881, 0.6288, 0.0427], ["Ge", 0.0067, 0.2275, 0.9896], ["Ge", 0.2201, 0.0202, 0.0009], ["Ge", 0.013, 0.762, 0.9905], ["Ge", 0.2668, 0.4667, 0.0055], ["Ge", 0.4857, 0.2536, 0.9983], ["Ge", 0.7019, 0.0412, 0.989], ["Ge", 0.5405, 0.7227, 0.9977], ["Ge", 0.7389, 0.4999, 0.0108], ["O", 0.2778, 0.9426, 0.9553], ["O", 0.6465, 0.6046, 0.9784], ["O", 0.2776, 0.7155, 0.6494], ["O", 0.3722, 0.3689, 0.9785], ["O", 0.5376, 0.0194, 0.5412], ["O", 0.1257, 0.1272, 0.4933], ["O", 0.7404, 0.5369, 0.8753], ["Zr", 0.6495, 0.2547, 0.7315], ["Zr", 0.7488, 0.2824, 0.9318], ["O", 0.5528, 0.7116, 0.6244], ["Zr", 0.5956, 0.573, 0.9084], ["O", 0.1273, 0.2053, 0.8653], ["Al", 0.6357, 0.1512, 0.5485], ["O", 0.7883, 0.1743, 0.6926], ["O", 0.6476, 0.1633, 0.8867], ["O", 0.0366, 0.3753, 0.5978], ["Al", 0.9758, 0.2643, 0.874], ["O", 0.3892, 0.8346, 0.574], ["O", 0.5993, 0.3893, 0.9325], ["Zr", 0.1044, 0.0468, 0.8299], ["Zr", 0.4461, 0.4021, 0.799], ["Al", 0.1554, 0.4726, 0.6108], ["Zr", 0.6557, 0.941, 0.7449], ["Zr", 0.5855, 0.5944, 0.5716], ["O", 0.4588, 0.0044, 0.8768], ["O", 0.7346, 0.9196, 0.5904], ["O", 0.9663, 0.1456, 0.6223], ["O", 0.4594, 0.5092, 0.5289], ["O", 0.4596, 0.9319, 0.6552], ["O", 0.4172, 0.8044, 0.8159], ["O", 0.7244, 0.4849, 0.5744], ["O", 0.8133, 0.3048, 0.8656], ["O", 0.728, 0.929, 0.6871], ["O", 0.6125, 0.2917, 0.8007], ["Zr", 0.8671, 0.8464, 0.8141], ["Zr", 0.4356, 0.7522, 0.6791], ["Al", 0.9704, 0.2904, 0.6427], ["Zr", 0.2704, 0.7081, 0.7974], ["Zr", 0.2015, 0.2474, 0.7335], ["O", 0.4476, 0.197, 0.9402], ["O", 0.0377, 0.3978, 0.846], ["O", 0.2914, 0.3936, 0.6179], ["O", 0.2919, 0.7738, 0.8909], ["O", 0.2618, 0.4007, 0.7051], ["O", 0.9742, 0.0111, 0.7011], ["Zr", 0.6573, 0.3257, 0.6166], ["Zr", 0.0147, 0.5533, 0.8095], ["O", 0.8662, 0.4855, 0.7861], ["Zr", 0.0817, 0.0328, 0.6488], ["O", 0.8104, 0.0951, 0.9476], ["O", 0.1762, 0.517, 0.9622], ["O", 0.9511, 0.9709, 0.5186], ["O", 0.4162, 0.5737, 0.692], ["Zr", 0.8036, 0.0311, 0.6422], ["Zr", 0.4592, 0.8295, 0.8837], ["Al", 0.1845, 0.3365, 0.8436], ["O", 0.168, 0.6187, 0.8458], ["O", 0.4501, 0.2275, 0.6499], ["O", 0.5776, 0.7073, 0.8599], ["O", 0.8063, 0.0156, 0.7773], ["O", 0.4093, 0.5524, 0.9205], ["O", 0.5178, 0.7479, 0.9404], ["O", 0.291, 0.2991, 0.518], ["O", 0.1033, 0.1062, 0.9752], ["Zr", 0.223, 0.5865, 0.702], ["O", 0.0847, 0.9483, 0.8913], ["Zr", 0.4172, 0.0959, 0.8143], ["O", 0.2544, 0.3455, 0.7914], ["O", 0.8079, 0.9116, 0.8709], ["O", 0.5215, 0.4507, 0.8581], ["Zr", 0.2398, 0.59, 0.9078], ["O", 0.7666, 0.2531, 0.5364], ["Zr", 0.88, 0.4004, 0.5574], ["O", 0.4767, 0.3396, 0.7369], ["Zr", 0.9237, 0.1443, 0.7378], ["Zr", 0.2308, 0.7823, 0.5893], ["Zr", 0.7392, 0.1417, 0.8281], ["O", 0.6419, 0.1928, 0.9848], ["O", 0.5896, 0.0446, 0.8029], ["O", 0.6807, 0.1429, 0.6067], ["O", 0.8114, 0.4051, 0.9741], ["O", 0.9796, 0.5291, 0.5272], ["O", 0.1974, 0.5732, 0.5702], ["Zr", 0.4092, 0.0896, 0.6842], ["Zr", 0.4259, 0.3591, 0.9062], ["O", 0.5324, 0.8009, 0.7342], ["O", 0.5142, 0.4583, 0.6121], ["O", 0.9337, 0.6939, 0.8294], ["O", 0.0296, 0.2669, 0.6973], ["O", 0.5691, 0.0987, 0.7187], ["O", 0.6293, 0.368, 0.6794], ["Zr", 0.4292, 0.4019, 0.6744], ["O", 0.1822, 0.9366, 0.6113], ["O", 0.9196, 0.8654, 0.9635], ["O", 0.0401, 0.7474, 0.5692], ["O", 0.9564, 0.2642, 0.9339], ["O", 0.7105, 0.7959, 0.7845], ["O", 0.1308, 0.6002, 0.7605], ["O", 0.1098, 0.6212, 0.4731], ["O", 0.9424, 0.924, 0.6239], ["O", 0.1169, 0.7374, 0.9448], ["Zr", 0.5575, 0.6932, 0.7917], ["O", 0.8329, 0.3428, 0.6231], ["O", 0.2945, 0.7463, 0.733], ["O", 0.0215, 0.9171, 0.7989], ["O", 0.3867, 0.5803, 0.7936], ["O", 0.8028, 0.245, 0.7751], ["O", 0.6406, 0.1368, 0.4872], ["O", 0.5378, 0.2708, 0.5612], ["Al", 0.1873, 0.8615, 0.9203], ["O", 0.8195, 0.7369, 0.5253], ["Zr", 0.5482, 0.881, 0.5899], ["Zr", 0.3919, 0.3677, 0.5641], ["Al", 0.5377, 0.0874, 0.9162], ["O", 0.2193, 0.7601, 0.5196], ["O", 0.592, 0.7588, 0.5397], ["Zr", 0.9016, 0.8571, 0.5637], ["O", 0.646, 0.5857, 0.4938], ["O", 0.8812, 0.375, 0.4869], ["O", 0.608, 0.5269, 0.783], ["O", 0.9209, 0.1144, 0.8569], ["O", 0.4063, 0.2511, 0.846], ["O", 0.3502, 0.136, 0.7501], ["O", 0.0811, 0.164, 0.7743], ["O", 0.2644, 0.4173, 0.8826], ["Al", 0.0969, 0.6372, 0.5331], ["Zr", 0.7329, 0.4359, 0.8217], ["O", 0.1073, 0.5442, 0.6585], ["Zr", 0.9151, 0.982, 0.9138], ["O", 0.2264, 0.1213, 0.6798], ["O", 0.2698, 0.0061, 0.8218], ["O", 0.5959, 0.9803, 0.9511]]}, "structure_after_r2scan": {"lattice_angstrom": [[11.361, 0.0, 0.0], [0.0, 11.361, 0.0], [0.0, 0.0, 30.137]], "sites_fractional": [["Ge", 0.0209, 0.0269, 0.4699], ["Ge", 0.2239, 0.235, 0.4697], ["Ge", 0.9782, 0.5038, 0.4638], ["Ge", 0.2212, 0.7344, 0.4614], ["Ge", 0.5279, 0.0295, 0.4777], ["Ge", 0.7666, 0.2608, 0.4729], ["Ge", 0.5166, 0.5164, 0.4689], ["Ge", 0.7073, 0.7329, 0.485], ["Ge", 0.1179, 0.3779, 0.424], ["Ge", 0.374, 0.1258, 0.4283], ["Ge", 0.1174, 0.8824, 0.4206], ["Ge", 0.3771, 0.6279, 0.4233], ["Ge", 0.6269, 0.3703, 0.4258], ["Ge", 0.8779, 0.1303, 0.4245], ["Ge", 0.6223, 0.8759, 0.4314], ["Ge", 0.8508, 0.6404, 0.4248], ["Ge", 0.0003, 0.251, 0.3758], ["Ge", 0.2536, 0.0013, 0.3773], ["Ge", 0.9926, 0.7469, 0.3768], ["Ge", 0.2503, 0.4978, 0.3774], ["Ge", 0.4992, 0.248, 0.3785], ["Ge", 0.7511, 0.9985, 0.3799], ["Ge", 0.503, 0.7546, 0.378], ["Ge", 0.7482, 0.5007, 0.377], ["Ge", 0.125, 0.125, 0.3299], ["Ge", 0.375, 0.375, 0.3299], ["Ge", 0.125, 0.625, 0.3299], ["Ge", 0.375, 0.875, 0.3299], ["Ge", 0.625, 0.125, 0.3299], ["Ge", 0.875, 0.375, 0.3299], ["Ge", 0.625, 0.625, 0.3299], ["Ge", 0.875, 0.875, 0.3299], ["Ge", 0.0, 0.0, 0.2827], ["Ge", 0.25, 0.25, 0.2827], ["Ge", 0.0, 0.5, 0.2827], ["Ge", 0.25, 0.75, 0.2827], ["Ge", 0.5, 0.0, 0.2827], ["Ge", 0.75, 0.25, 0.2827], ["Ge", 0.5, 0.5, 0.2827], ["Ge", 0.75, 0.75, 0.2827], ["Ge", 0.125, 0.375, 0.2356], ["Ge", 0.375, 0.125, 0.2356], ["Ge", 0.125, 0.875, 0.2356], ["Ge", 0.375, 0.625, 0.2356], ["Ge", 0.625, 0.375, 0.2356], ["Ge", 0.875, 0.125, 0.2356], ["Ge", 0.625, 0.875, 0.2356], ["Ge", 0.875, 0.625, 0.2356], ["Ge", 0.0, 0.25, 0.1885], ["Ge", 0.25, 0.0, 0.1885], ["Ge", 0.0, 0.75, 0.1885], ["Ge", 0.25, 0.5, 0.1885], ["Ge", 0.5, 0.25, 0.1885], ["Ge", 0.75, 0.0, 0.1885], ["Ge", 0.5, 0.75, 0.1885], ["Ge", 0.75, 0.5, 0.1885], ["Ge", 0.125, 0.125, 0.1414], ["Ge", 0.375, 0.375, 0.1414], ["Ge", 0.125, 0.625, 0.1414], ["Ge", 0.375, 0.875, 0.1414], ["Ge", 0.625, 0.125, 0.1414], ["Ge", 0.875, 0.375, 0.1414], ["Ge", 0.625, 0.625, 0.1414], ["Ge", 0.875, 0.875, 0.1414], ["Ge", 0.9929, 0.005, 0.0936], ["Ge", 0.2511, 0.2448, 0.0943], ["Ge", 0.0035, 0.4978, 0.0921], ["Ge", 0.2511, 0.751, 0.0921], ["Ge", 0.5021, 0.993, 0.0922], ["Ge", 0.7477, 0.253, 0.094], ["Ge", 0.4936, 0.5075, 0.0959], ["Ge", 0.7573, 0.7501, 0.0925], ["Ge", 0.1222, 0.3605, 0.0456], ["Ge", 0.3748, 0.1213, 0.0458], ["Ge", 0.1205, 0.88, 0.0485], ["Ge", 0.38, 0.6271, 0.0426], ["Ge", 0.6089, 0.3757, 0.0516], ["Ge", 0.8675, 0.1295, 0.0437], ["Ge", 0.6395, 0.8787, 0.043], ["Ge", 0.8878, 0.6295, 0.0431], ["Ge", 0.0109, 0.2297, 0.9903], ["Ge", 0.2228, 0.0214, 0.0013], ["Ge", 0.0089, 0.7674, 0.9926], ["Ge", 0.2715, 0.4669, 0.0053], ["Ge", 0.4898, 0.2539, 0.9985], ["Ge", 0.7102, 0.0454, 0.9915], ["Ge", 0.5424, 0.7246, 0.9965], ["Ge", 0.7396, 0.5023, 0.0104], ["O", 0.2752, 0.9427, 0.9553], ["O", 0.6463, 0.605, 0.9777], ["O", 0.279, 0.7103, 0.6475], ["O", 0.3763, 0.3687, 0.9781], ["O", 0.5378, 0.0185, 0.5391], ["O", 0.1255, 0.1284, 0.4923], ["O", 0.7404, 0.5355, 0.8741], ["Zr", 0.6497, 0.2512, 0.7305], ["Zr", 0.7524, 0.2818, 0.9326], ["O", 0.5532, 0.7087, 0.6221], ["Zr", 0.5965, 0.5719, 0.9077], ["O", 0.127, 0.2025, 0.8657], ["Al", 0.638, 0.1493, 0.5472], ["O", 0.7906, 0.1722, 0.6922], ["O", 0.6502, 0.1587, 0.8867], ["O", 0.0406, 0.3704, 0.5962], ["Al", 0.976, 0.2622, 0.8745], ["O", 0.3876, 0.8345, 0.5729], ["O", 0.6003, 0.3891, 0.9313], ["Zr", 0.1035, 0.0434, 0.8311], ["Zr", 0.4466, 0.3973, 0.798], ["Al", 0.1573, 0.4705, 0.6084], ["Zr", 0.6533, 0.9365, 0.7435], ["Zr", 0.5889, 0.5945, 0.5684], ["O", 0.4644, 0.9983, 0.8779], ["O", 0.734, 0.9212, 0.5888], ["O", 0.9658, 0.1448, 0.6224], ["O", 0.461, 0.508, 0.5265], ["O", 0.4598, 0.9282, 0.6543], ["O", 0.4119, 0.7986, 0.8147], ["O", 0.7273, 0.4833, 0.572], ["O", 0.8146, 0.3024, 0.8658], ["O", 0.7271, 0.9286, 0.686], ["O", 0.6125, 0.287, 0.8003], ["Zr", 0.8659, 0.8433, 0.812], ["Zr", 0.4364, 0.7484, 0.6765], ["Al", 0.972, 0.29, 0.6422], ["Zr", 0.269, 0.7001, 0.7946], ["Zr", 0.2017, 0.243, 0.7334], ["O", 0.4532, 0.1946, 0.9407], ["O", 0.039, 0.3944, 0.8459], ["O", 0.2946, 0.3953, 0.616], ["O", 0.2875, 0.7696, 0.8932], ["O", 0.2645, 0.3948, 0.704], ["O", 0.9765, 0.0063, 0.7014], ["Zr", 0.661, 0.3278, 0.6138], ["Zr", 0.0159, 0.5485, 0.8082], ["O", 0.8669, 0.4789, 0.7862], ["Zr", 0.0811, 0.0307, 0.6488], ["O", 0.8148, 0.096, 0.9472], ["O", 0.1804, 0.514, 0.9615], ["O", 0.9504, 0.9731, 0.5175], ["O", 0.4175, 0.5692, 0.6895], ["Zr", 0.8031, 0.0311, 0.641], ["Zr", 0.4533, 0.8237, 0.8819], ["Al", 0.1854, 0.3325, 0.8435], ["O", 0.169, 0.6143, 0.8444], ["O", 0.4442, 0.2219, 0.6494], ["O", 0.5735, 0.7027, 0.8581], ["O", 0.8055, 0.0102, 0.7761], ["O", 0.4109, 0.5503, 0.9193], ["O", 0.5196, 0.7493, 0.9388], ["O", 0.2914, 0.299, 0.5169], ["O", 0.1089, 0.1112, 0.9764], ["Zr", 0.2239, 0.5805, 0.6997], ["O", 0.0804, 0.945, 0.8924], ["Zr", 0.4173, 0.091, 0.8149], ["O", 0.2554, 0.3413, 0.7913], ["O", 0.804, 0.9094, 0.8683], ["O", 0.5221, 0.4477, 0.8568], ["Zr", 0.2413, 0.5852, 0.9069], ["O", 0.7698, 0.2521, 0.5351], ["Zr", 0.8841, 0.3987, 0.556], ["O", 0.4796, 0.3377, 0.7359], ["Zr", 0.9242, 0.1397, 0.7377], ["Zr", 0.2297, 0.7807, 0.5882], ["Zr", 0.7385, 0.1359, 0.8279], ["O", 0.6479, 0.1977, 0.9853], ["O", 0.5894, 0.0391, 0.8023], ["O", 0.6841, 0.1446, 0.6053], ["O", 0.8107, 0.4104, 0.9724], ["O", 0.9818, 0.5283, 0.5261], ["O", 0.1971, 0.5745, 0.5686], ["Zr", 0.4079, 0.0841, 0.6837], ["Zr", 0.4292, 0.3549, 0.9058], ["O", 0.5309, 0.7963, 0.7328], ["O", 0.5173, 0.4558, 0.6099], ["O", 0.9351, 0.6915, 0.8263], ["O", 0.0296, 0.2645, 0.6972], ["O", 0.5692, 0.0966, 0.718], ["O", 0.6287, 0.3612, 0.677], ["Zr", 0.4318, 0.398, 0.6726], ["O", 0.1826, 0.9333, 0.6123], ["O", 0.9128, 0.8656, 0.9641], ["O", 0.039, 0.7479, 0.5684], ["O", 0.9592, 0.2678, 0.9347], ["O", 0.7092, 0.791, 0.7827], ["O", 0.1308, 0.5928, 0.7587], ["O", 0.1097, 0.6217, 0.4719], ["O", 0.9407, 0.9247, 0.6228], ["O", 0.1114, 0.738, 0.9478], ["Zr", 0.5569, 0.6879, 0.7902], ["O", 0.8363, 0.3452, 0.6223], ["O", 0.2932, 0.7399, 0.7307], ["O", 0.021, 0.917, 0.7986], ["O", 0.3878, 0.574, 0.7908], ["O", 0.8029, 0.2385, 0.7753], ["O", 0.6435, 0.1371, 0.4861], ["O", 0.5404, 0.2692, 0.5595], ["Al", 0.1832, 0.8586, 0.9219], ["O", 0.8209, 0.7375, 0.5237], ["Zr", 0.5493, 0.8762, 0.5866], ["Zr", 0.3946, 0.3667, 0.5622], ["Al", 0.5428, 0.0822, 0.9172], ["O", 0.2163, 0.7628, 0.5183], ["O", 0.5942, 0.757, 0.5378], ["Zr", 0.9012, 0.8582, 0.5622], ["O", 0.6479, 0.5844, 0.4916], ["O", 0.8835, 0.3749, 0.4858], ["O", 0.6108, 0.5228, 0.7817], ["O", 0.921, 0.1119, 0.8573], ["O", 0.408, 0.2459, 0.8461], ["O", 0.3508, 0.1318, 0.7509], ["O", 0.081, 0.1606, 0.7745], ["O", 0.2673, 0.413, 0.8819], ["Al", 0.0964, 0.6392, 0.5317], ["Zr", 0.7323, 0.4314, 0.8215], ["O", 0.1074, 0.5391, 0.6565], ["Zr", 0.909, 0.9772, 0.913], ["O", 0.2255, 0.1164, 0.6809], ["O", 0.2696, 0.0032, 0.8247], ["O", 0.6025, 0.9836, 0.9549]]}, "definitions": "The barrier for holes is the channel's valence edge less the insulator's, and that for electrons is the insulator's conduction edge less the channel's. By our own rule, the glass's valence edge passes over one filled level for every 20 anions, which in oxides usually puts it 0.2 to 0.7 eV under the highest, and with nitrogen can put it further. Its conduction edge passes over up to as many empty levels that are spread over fewer than ten atoms.", "run_times": ["r²SCAN and HSE06 on the channel's crystal in our DFT code (8 atoms): 44 s on 16 vCPUs (Intel Xeon).", "melt, quench and vibrations of the glass with PET-MAD, 6 runs (116 atoms): 927 to 3,151 s each on 4 vCPUs (AMD EPYC, Intel Xeon).", "r²SCAN relaxation of the glass in our DFT code, 6 runs (116 atoms): 116 to 660 s each on 16 vCPUs (AMD EPYC, Intel Xeon).", "levels of the glass in our DFT code, once with HSE06 and twice with dielectric-dependent PBE0, 6 runs (116 atoms): 345 to 671 s each on 16 vCPUs (AMD EPYC, Intel Xeon).", "melt and quench of the insulator on the channel with PET-MAD, 10 runs (220 atoms): 418 to 1,483 s each on 16 vCPUs (AMD EPYC, Intel Xeon).", "r²SCAN relaxation of the stack in our DFT code, 10 runs (220 atoms): 241 to 523 s each on 16 vCPUs (Intel Xeon)."]}